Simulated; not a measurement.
{"molecule": "TiCl3(NCO)", "what": "The cross section and rate for the ionisation of trichloro(isocyanato)titanium by electrons, with its polarisability, in the gas", "formula": "CCl3NOTi", "ligands": {"NCO": "isocyanato"}, "about": "Each species is calculated as one molecule in vacuum, in its lowest form found. Molecules are chosen to fill series, and some have never been made.", "series": ["The ions of MCl3(NCO), in the gas", "The ions of Ti(NCO)X3, in the gas", "The ions of TiCl3X, in the gas", "The ions of TiCl₄₋ₙ(NCO)ₙ, in the gas"], "method": {"structure": "The lowest form found of the neutral, a singlet, from starts that the learned potential OrbMol-v2 proposed. It was relaxed in ωB97X-D3(BJ), in PySCF.", "cross_section": "The binary-encounter-Bethe (BEB) model of Kim and Rudd (Phys. Rev. A 50, 3954), a formula with no fitted constant, on the binding and kinetic energies of Hartree–Fock orbitals from PySCF 2.15.1. Those are in def2-TZVP. The level with the largest share (92%) of the orbital that ωB97X-D3(BJ)'s ion lacks is moved to ωB97M-V's vertical ionisation energy, as is any that lies above that, and the others keep Hartree–Fock's energies, which are often too deep. The rates depend strongly on those levels, so they're rougher than the peak. It's the total over all the ions that a collision gives, but leaves out excitation followed by autoionisation. Orbitals of like energies are listed together. Atoms beyond Ne have that basis uncontracted, and SBKJC core potentials, after Huo and Kim (Chem. Phys. Lett. 319, 576). Ionisation from those cores is left out.", "on_G₀W₀'s_levels": "The same sum, on ωB97X-D3(BJ)'s orbitals in that basis, with their binding energies from PySCF's G₀W₀ (density-fitted, by analytic continuation), and with no level moved. Each estimates a band of the photoelectron spectrum, without spin–orbit coupling, though beyond about 20 eV a real band often breaks up into satellites. Levels that DFT puts deeper than 40 eV only keep DFT's energies, and are marked so. A level's make-up is Löwdin's, in the free atoms' orbitals.", "dipole_and_polarisability": "ωB97M-V without its VV10 term, in PySCF, with all electrons in x2c-TZVPPall and diffuse functions. The polarisability is the electronic part alone, from the dipole in small static fields."}, "checks_against_measurements": ["On 1 measured peak cross section of a transition metal's compound, BEB on Hartree–Fock's levels is off by 0.30 Å² (2.0%), but that is too few to judge. BEB on G₀W₀'s levels is off by 9.7%.", "The rates, and the cross sections away from the peak, aren't checked.", "On 23 measured first photoelectron bands of transition metals' compounds (mostly closed shells), G₀W₀ is off by a mean of 0.25 eV (2.6%) and at most 0.7 eV, which passes the limit of 5% that was set beforehand. Their deeper levels aren't checked.", "On 16 measured polarisabilities (of hydrides, halides, three metallocenes and OsO4), ωB97M-V is off by a mean of 0.31 Å³ (3.6%), which passes the limit of 6% that was set beforehand, as do its trends. It had no case like this one, so this counts as unchecked."], "vertical_ionisation_energy_eV": {"ωB97M-V": 11.4, "PBE0-D3(BJ)": 11.1, "r²SCAN-D4": 10.82, "B2GP-PLYP-D3(BJ)": 11.46, "CCSD(T)": 11.4}, "Hartree–Fock_orbitals_[binding_eV,kinetic_eV,electrons]": [[12.6, 39.2, 4, "moved to the ionisation energy"], [12.8, 24.3, 2], [13.8, 32.1, 4], [14.0, 22.7, 2], [14.3, 26.0, 4], [14.9, 33.7, 4], [15.3, 26.4, 2], [18.4, 46.9, 4], [19.8, 61.6, 2], [21.3, 68.1, 2], [30.0, 16.3, 6], [34.4, 60.0, 2], [40.8, 75.6, 2], [55.2, 66.5, 6], [85.7, 37.8, 2], [311.1, 435.9, 2], [424.6, 601.7, 2], [561.7, 794.4, 2]], "BEB_cross_section_Å²": {"12 eV": 0.0996, "15 eV": 1.11, "20 eV": 4.55, "30 eV": 9.6, "50 eV": 14.1, "70 eV": 15.2, "100 eV": 15.1, "200 eV": 12.3, "500 eV": 7.34, "1000 eV": 4.48}, "its_peak": {"eV": 80, "Å²": 15.3}, "BEB_rate_coefficient_for_Maxwellian_electrons_m³_per_s": {"kT = 2 eV": {"value": 1.7e-16, "with_the_methods'_highest_and_lowest_ionisation_energies": [1.6e-16, 2e-16]}, "kT = 3 eV": {"value": 1.9e-15, "with_the_methods'_highest_and_lowest_ionisation_energies": [1.8e-15, 2.1e-15]}, "kT = 5 eV": {"value": 1.5e-14, "with_the_methods'_highest_and_lowest_ionisation_energies": [1.5e-14, 1.6e-14]}, "kT = 10 eV": {"value": 9.3e-14, "with_the_methods'_highest_and_lowest_ionisation_energies": [9.3e-14, 9.7e-14]}}, "on_G₀W₀'s_levels": {"G₀W₀_levels_[binding_eV,kinetic_eV,electrons,make-up]": [[11.6, 43.0, 4, "40% Cl 3p, 36% N 2p"], [11.9, 24.7, 2, "100% Cl 3p"], [12.7, 31.6, 4, "68% Cl 3p"], [12.9, 23.4, 2, "92% Cl 3p"], [13.2, 28.9, 4, "75% Cl 3p"], [13.5, 37.4, 4, "77% Cl 3p"], [13.9, 27.6, 2, "85% Cl 3p"], [16.5, 46.7, 4, "42% O 2p, 37% C 2p"], [17.1, 64.4, 2, "36% N 2p, 33% O 2p"], [18.3, 69.3, 2, "37% O 2p, 21% N 2p"], [25.1, 16.5, 6, "90% Cl 3s"], [29.1, 61.6, 2, "44% N 2s, 27% C 2p"], [34.7, 76.8, 2, "55% O 2s"], [47.2, 65.3, 6, "98% Ti 3p", "DFT's"], [72.5, 37.1, 2, "97% Ti 3s", "DFT's"], [284.2, 435.2, 2, "99% C 1s", "DFT's"], [393.3, 601.2, 2, "100% N 1s", "DFT's"], [525.1, 793.7, 2, "100% O 1s", "DFT's"]], "BEB_cross_section_Å²": {"12 eV": 0.0659, "15 eV": 1.88, "20 eV": 5.92, "30 eV": 11.6, "50 eV": 16.3, "70 eV": 17.5, "100 eV": 17.2, "200 eV": 13.8, "500 eV": 8.21, "1000 eV": 5.0}, "its_peak": {"eV": 77, "Å²": 17.6}, "BEB_rate_coefficient_for_Maxwellian_electrons_m³_per_s": {"kT = 2 eV": 2.4e-16, "kT = 3 eV": 2.5e-15, "kT = 5 eV": 2e-14, "kT = 10 eV": 1.1e-13}, "agreement": "Its first level, at 11.62 eV, is 2% above ωB97M-V's vertical ionisation energy. Its peak is 15% above that on Hartree–Fock's levels, and its rate at kT = 3 eV is 36% above theirs."}, "in_ωB97M-V": {"dipole_moment_D": 0.13, "mean_polarisability_Å³": 15.7}, "atoms_in_ωB97X-D3(BJ)_Å": "Ti 0.000 0.000 0.000; Cl -0.019 -1.751 -1.269; Cl -1.906 1.013 -0.121; Cl 0.388 -0.582 2.046; O 3.032 2.626 -1.291; C 2.200 1.901 -0.936; N 1.333 1.146 -0.566", "run_times": ["ωB97X-D3(BJ) relaxations of a neutral species, with its vibrations, and its single points in four functionals and with spin–orbit coupling, and its ions at that structure, its Hartree–Fock orbitals and its dipole in small fields, in PySCF (7 atoms): 762 s on 8 vCPUs (AMD EPYC).", "ωB97X-D3(BJ) single points of a neutral and its cation, with the neutral's Hartree–Fock orbitals and G0W0 levels, in PySCF (7 atoms): 158 s on 4 vCPUs (Intel Xeon)."]}